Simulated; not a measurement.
{"formula": "MnIn2HfO6", "space_group": "R3", "property": "band gap and magnetic moments under pressure", "method": {"name": "r²SCAN+U (U = 1.7 eV on Mn), from cells of slightly less and more volume with the shape and atoms relaxed, at 0 K", "program": "dft", "known_error": "In our tests of r²SCAN on nine mostly stiff crystals without moments, the gap's dE/d ln V was on average 1.0 eV from the measured one and its dE/dP 7 meV per GPa, though a soft crystal's error per GPa can be many times that, and those tests say nothing of a magnet's slopes."}, "notes": ["The slopes leave out spin–orbit coupling, which can change them.", "The remaining notes are on the crystal's structure and ground state.", "In our tests on oxides of divalent Mn or Ni, the gap in r²SCAN with a U was mostly too narrow, by up to 1.8 eV.", "r²SCAN+U can choose the wrong magnetic order, or give one to a crystal that really has none."], "caution": "Some of these results are doubtful; see the notes after them.", "values": {"gap_slope_with_pressure_meV_per_GPa": -3.5, "gap_slope_with_log_volume_eV": 0.58, "least_direct_gap_slope_with_log_volume_eV": 0.6, "log_moment_slope_with_log_volume": 0.04, "hydrostatic_bulk_modulus_GPa": 167}, "structure": {"cell": {"a": 5.455, "c": 14.554}, "sites": [["Mn", "3a", 0, 0, 0], ["In", "3a", 0, 0, 0.2176], ["In", "3a", 0, 0, 0.718], ["Hf", "3a", 0, 0, 0.5068], ["O", "9b", 0.0003, 0.71, 0.6082], ["O", "9b", 0.0183, 0.3653, 0.7789]], "relaxed_in": "r²SCAN+U (U = 1.7 eV on Mn)", "starting_structure": "a calculated one from the Alexandria database"}, "ground_state": {"method": "r²SCAN+U", "program": "dft", "energy_above_hull_meV_per_atom": 57, "band_gap_eV": 1.74, "band_gap_with_spin_orbit_eV": 1.74, "magnetic_order": "antiferromagnetic"}, "notes_on_the_results": {"notes": ["With 2% less and more volume (steps of 0.02 in ln V), and the shape and atoms relaxed, in the same magnetic order, the pressure changes by +3.48 and −3.19 GPa, which is a bulk modulus of 167 GPa. Each 1% of volume changes a by 0.26% and c by 0.49%.", "The r²SCAN+U gap changes by −14 meV when squeezed and by +9 meV when stretched, so dE/d ln V is 0.58 eV and dE/dP is −3.5 meV per GPa.", "The least direct gap changes by −14 meV when squeezed and by +10 meV when stretched, so its dE/d ln V is 0.60 eV and its dE/dP is −3.6 meV per GPa.", "The integral of the spin density's size, which is 0.50 μB per atom, changes by −0.08% when squeezed and by +0.08% when stretched, so d ln m/d ln V is 0.04.", "A slope of under 1 eV in the volume is within the method's error, so even its sign is unsure."]}, "run_times": {"this_property": ["r²SCAN+U relaxation in a fixed cell, 5 runs (20 atoms, 196 k-points, spin-polarised): from 26 s (2 steps) to 1.7 min (4 steps) on 16 vCPUs, summing to 4.3 min.", "r²SCAN+U single point with band energies, 3 runs (20 atoms, 196 k-points, bands at 42 k-points, spin-polarised): 33 to 55 s each on 16 vCPUs (Intel Xeon), summing to 2.1 min.", "Together these used 1.7 vCPU-hours."]}}